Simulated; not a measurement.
{"formula": "Sc6Ru5Pd", "space_group": "Immm", "property": "optical response and colour of a metal", "method": {"name": "r²SCAN", "program": "dft", "known_error": "In our tests on 21 metals, its reflectance near 633 nm missed the measured one by 4 percentage points in the median, but by 19 to 28 in copper, TiN and AuAl₂, and in an earlier test by 38 in VN."}, "notes": ["The spectrum is that of independent particles, without local fields or spin–orbit coupling. The free electrons' damping isn't calculated, but taken as 0.1 eV. The transitions between bands are smeared by 0.1 eV, and their lifetimes, which would smooth peaks and dips, are left out.", "A reflectance is a flat surface's at normal incidence, and the colour is that of its mirror reflection in daylight. They and ε are means over polarisations. The film is free-standing and has that mean ε, and the sunlight is AM1.5G. The sphere is far smaller than the wavelength, and a value for a range is a mean over photon energy. The dip is the lowest clear local minimum from 390 to 750 nm, and its place is only rough.", "The lowest plasmon is taken as the first energy at which ε₁ rises through zero with an ε₂ under 2, or under 5 if that zero is sharp. The strongest peak of energy loss can lie far higher. Over 8 eV ε₁ often grazes zero, so the plasmon can be many eV wide, and another zero could have counted. Its energy hasn't been tested against measurement."], "values": {"unscreened_plasma_energy_of_free_electrons_eV": 5.76, "least_unscreened_plasma_energy_over_polarisations_eV": 5.21, "polarisation_of_plasmon_and_onset": "along b", "lowest_plasmon_eV": 10.89, "interband_onset_eV": null, "reflectance_percent": {"450 nm": 38, "550 nm": 43, "633 nm": 42, "650 nm": 42}, "permittivity_at_633_nm": {"ε1": 2.2, "ε2": 12}, "dip_in_reflectance": {"wavelength_nm": 460, "reflectance_percent": 38}, "interband_ε2": {"0.5 eV": 62, "0.75 eV": 24, "1 eV": 13, "1.25 eV": 8.9, "1.5 eV": 9.5, "2 eV": 12, "3 eV": 13, "5 eV": 13}, "colour_CIELAB": {"L*": 71, "a*": -1, "b*": 4, "C*": 4}, "sunlight_absorbed_by_an_opaque_piece_percent": 41, "daylight_through_a_10_nm_film_percent": 35, "width_of_hyperbolic_range_eV": 0.0, "absorption_of_a_small_sphere_in_water_um2_per_um3": {"400 to 700 nm": 15, "700 to 1350 nm": 8.7}, "mean_interband_ε2_from_800_to_2500_nm": 19}, "structure": {"cell": {"a": 4.535, "b": 6.423, "c": 13.564}, "sites": [["Sc", "4g", 0, 0.2414, 0], ["Sc", "8l", 0, 0.2545, 0.3303], ["Ru", "2b", 0, 0.5, 0.5], ["Ru", "4i", 0, 0, 0.1667], ["Ru", "4j", 0.5, 0, 0.3352], ["Pd", "2c", 0.5, 0.5, 0]], "relaxed_in": "r²SCAN", "starting_structure": "a calculated one from the Alexandria database"}, "ground_state": {"method": "r²SCAN", "program": "dft", "energy_above_hull_meV_per_atom": 0, "magnetic_order": "none"}, "notes_on_the_results": {"notes": ["The free electrons' plasma energy is 5.76 eV (5.2 along a, 6.4 along b and 5.6 along c). The plasmon is given for light polarised along b, where the crystal conducts best. That polarisation's ε₁ first rises through zero at 1.76 eV, but with an ε₂ of 9.4 that is too damped to count as a plasmon. The lowest zero that is sharp, or has little loss, is the plasmon at 10.89 eV.", "Up to 8 eV, the mean ε₂ of the transitions between bands has a local peak of 20 at 4.0 eV. For light polarised along b, the ε₂ of the transitions between bands is already over 1 at 0.3 eV, the lowest energy that is looked at, so no onset is given. A clear window, in which it stays under 1 just above the plasmon, is looked for only where the plasmon lies under 5 eV.", "At 633 nm, depending on the polarisation, it reflects 43% along a, 40% along b and 43% along c, a contrast of 3 points.", "The absorption of a small sphere of it in water has no strong, clear peak between 0.5 and 5 eV, but rises to 41 μm² per μm³ by 5 eV. The sphere's plasmon needs ε₁ near −3.5 and a small ε₂.", "From 4.05 eV to 4.15 eV, ε₁ is negative for one polarisation and positive for another, and that is the widest of several such stretches. But to count as hyperbolic it has to be larger in size than ε₂ in both, and no such range is 0.05 eV wide. Within that stretch it comes nearest at 4.10 eV, where ε is 0.91 + 20i along a, 0.23 + 20i along b and −0.83 + 21i along c."]}, "run_times": {"this_property": ["r²SCAN single point with independent-particle optics (12 atoms, 320 k-points, 160-point k-mesh for the optics, 204 bands, k·p interpolation between the k-points): 3.7 min on 4 vCPUs (AMD EPYC)."]}}